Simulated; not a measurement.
{"formula": "BiZr2Se6", "space_group": "C2/m", "property": "optical response and colour of a metal", "method": {"name": "r²SCAN+rVV10", "program": "dft", "known_error": "In our tests on 21 metals, its reflectance near 633 nm missed the measured one by 4 percentage points in the median, but by 19 to 28 in copper, TiN and AuAl₂, and in an earlier test by 38 in VN."}, "notes": ["The spectrum is that of independent particles, without local fields or spin–orbit coupling. The free electrons' damping isn't calculated, but taken as 0.1 eV. The transitions between bands are smeared by 0.1 eV, and their lifetimes, which would smooth peaks and dips, are left out.", "A reflectance is a flat surface's at normal incidence, and the colour is that of its mirror reflection in daylight. They and ε are means over polarisations. The film is free-standing and has that mean ε, and the sunlight is AM1.5G. The sphere is far smaller than the wavelength, and a value for a range is a mean over photon energy.", "Local fields would change ε most for light polarised perpendicular to its layers.", "The lowest plasmon is taken as the first energy at which ε₁ rises through zero with an ε₂ under 2, or under 5 if that zero is sharp. The strongest peak of energy loss can lie far higher. Over 8 eV ε₁ often grazes zero, so the plasmon can be many eV wide, and another zero could have counted. Its energy hasn't been tested against measurement."], "values": {"unscreened_plasma_energy_of_free_electrons_eV": 1.62, "least_unscreened_plasma_energy_over_polarisations_eV": 0.78, "polarisation_of_plasmon_and_onset": "in the direction in which the crystal conducts best", "lowest_plasmon_eV": 18.53, "interband_onset_eV": null, "reflectance_percent": {"450 nm": 37, "550 nm": 37, "633 nm": 40, "650 nm": 39}, "permittivity_at_633_nm": {"ε1": 15, "ε2": 11}, "interband_ε2": {"0.5 eV": 18, "0.75 eV": 12, "1 eV": 4.4, "1.25 eV": 3.2, "1.5 eV": 2.9, "2 eV": 13, "3 eV": 9.8, "5 eV": 12}, "colour_CIELAB": {"L*": 68, "a*": 3, "b*": 2, "C*": 4}, "sunlight_absorbed_by_an_opaque_piece_percent": 65, "daylight_through_a_10_nm_film_percent": 36, "width_of_hyperbolic_range_eV": 0.0, "absorption_of_a_small_sphere_in_water_um2_per_um3": {"400 to 700 nm": 11, "700 to 1350 nm": 3.9}, "mean_interband_ε2_from_800_to_2500_nm": 7.2}, "structure": {"cell": {"a": 17.435, "b": 3.827, "c": 7.381, "beta": 100.72}, "sites": [["Zr", "4i", 0.3307, 0, 0.6613], ["Bi", "2a", 0, 0, 0], ["Se", "4i", 0.1691, 0, 0.0853], ["Se", "4i", 0.173, 0, 0.599], ["Se", "4i", 0.4892, 0, 0.7056]], "relaxed_in": "r²SCAN+rVV10", "starting_structure": "a guess, made by putting other elements into a known structure and scaling its cell"}, "ground_state": {"method": "r²SCAN+rVV10", "program": "dft", "energy_above_hull_meV_per_atom": 100, "magnetic_order": "none"}, "notes_on_the_results": {"notes": ["The free electrons' plasma energy is 1.62 eV (2.2 along b, 1.6 at 4° from c and 0.8 nearly perpendicular to the bc plane). The plasmon is given for light polarised in the direction in which the crystal conducts best. That polarisation's ε₁ first rises through zero at 0.60 eV, but with an ε₂ of 9.7 that is too damped to count as a plasmon. The lowest zero that is sharp, or has little loss, is the plasmon at 18.53 eV.", "Up to 8 eV, the mean ε₂ of the transitions between bands has local peaks of 14 at 2.1 eV and 12 at 4.9 eV. For light polarised in the direction in which the crystal conducts best, the ε₂ of the transitions between bands is already over 1 at 0.3 eV, the lowest energy that is looked at, so no onset is given. A clear window, in which it stays under 1 just above the plasmon, is looked for only where the plasmon lies under 5 eV.", "At 633 nm, by axis, ε is 8.4 + 5.3i at 29° from c, 18 + 13i along b and 19 + 16i at 40° from a. Depending on the polarisation, the reflectance runs from 29 to 47%, a contrast of 18 points.", "Between 0.5 and 5 eV, a small sphere of it in water absorbs with its most prominent peak at 0.92 eV, where its cross-section for each volume is 6.5 μm² per μm³ and ε is −3.8 + 11i for the polarisation that absorbs most. By 5 eV that cross-section has risen further, to 38. The sphere's plasmon needs ε₁ near −3.5 and a small ε₂.", "From 0.3 eV, the lowest energy that is looked at, to 1.02 eV, ε₁ is negative for one polarisation and positive for another, and that is the widest of several such stretches. But to count as hyperbolic it has to be larger in size than ε₂ in both, and no such range is 0.05 eV wide. Within that stretch it comes nearest at 0.88 eV, where ε is −5.6 + 13i at 4° from c and 6.0 + 4.3i nearly perpendicular to the bc plane."]}, "run_times": {"this_property": ["r²SCAN+rVV10 single point with independent-particle optics (9 atoms, 240 k-points, 120-point k-mesh for the optics, 145 bands, k·p interpolation between the k-points): 31 s on 16 vCPUs (AMD EPYC)."]}}